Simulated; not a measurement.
{"formula": "Ca5Ga2Si", "space_group": "I4/mcm", "property": "magnetic ground state among collinear orders", "method": {"name": "r²SCAN", "program": "dft", "known_error": "On metals with no moment on V to Ni or in an f shell in our tests, it told rightly whether a magnet has a net moment or is an antiferromagnet in 4 of 7, gave moments to 7 of 18 that have no magnetic order, and made weak magnets' moments several times too large. Its competing phases and elements may have used any of our builds. Put on one zero, their energies agreed within 0.13 meV per atom in nine of ten, but about one magnetic run in fifty ended in another state."}, "notes": ["The moments are spins alone, and a site's is that within a sphere whose radius is about 0.4 of its atom's shortest bond.", "A label such as Ca2 counts that element's sites, in the structure's order.", "The polarisation is averaged over about 0.1 eV."], "caution": "Some of these results are doubtful; see the notes after them.", "values": {"magnetic_order": "ferromagnetic", "kind_of_order_is_decided_in_this_method": false, "net_moment_μB_per_formula_unit": 0.81, "magnetisation_T": 0.042, "site_moments_μB": {"Ca2": 0.05}, "spin_polarisation_at_fermi_level_percent": 22, "list_of_orders": [{"order": "parallel spins", "energy_meV_per_magnetic_atom": 0}, {"order": "no moments", "energy_meV_per_magnetic_atom": 6.7}]}, "structure": {"cell": {"a": 7.845, "c": 14.626}, "sites": [["Ca", "4c", 0, 0, 0], ["Ca", "16l", 0.1796, 0.6796, 0.1439], ["Ga", "8h", 0.3899, 0.8899, 0], ["Si", "4a", 0, 0, 0.25]], "relaxed_in": "r²SCAN", "starting_structure": "a calculated one from the Alexandria database"}, "ground_state": {"method": "r²SCAN", "program": "dft", "energy_above_hull_meV_per_atom": 46}, "notes_on_the_results": {"notes": ["By their coarse meshes of k-points, the list's energies can be several meV off.", "The magnetic order is undecided, since the lowest states are too close to rank with confidence. One of them has no moments, and the values are for another. DFT often gives a metal weak moments that the real one lacks, so this one's may not be real.", "This is the lowest state found from seven collinear starts. The list's distances and energies, per magnetic atom, are from rougher runs with fewer k-points, on the structure relaxed from parallel spins. With the two compared states relaxed and with the full k-points, the best other state lies 3.7 meV per magnetic atom higher. Most of the moment lies outside the spheres of the atoms that count as magnetic, so these energies aren't couplings between those atoms' spins. The atoms that count as magnetic here are 4/5 of the Ca."]}}